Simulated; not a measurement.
{"title": "A matched pair for the selective deposition of Mo: MoO₂Cl₂, with SiMe₂(NMe₂)₂ as the inhibitor, on Ru(0001) and on HfO₂", "precursor": "MoO₂Cl₂ [dichlorodioxomolybdenum]", "inhibitor": "SiMe₂(NMe₂)₂ [bis(dimethylamino)dimethylsilane]", "co-reactant": "H₂ [hydrogen]", "series": ["Selective deposition: MoO₂Cl₂ [dichlorodioxomolybdenum], after SiMe₂(NMe₂)₂ [bis(dimethylamino)dimethylsilane], on two surfaces. The first is each member in turn, and the second is amorphous HfO₂ with 6.7 OH per nm²", "Selective deposition: each precursor, after SiMe₂(NMe₂)₂ [bis(dimethylamino)dimethylsilane], on two surfaces. The first is bare Ru(0001), and the second is amorphous HfO₂ with 6.7 OH per nm²", "Selective deposition: MoO₂Cl₂ [dichlorodioxomolybdenum], after each inhibitor, on two surfaces. The first is bare Ru(0001), and the second is amorphous HfO₂ with 6.7 OH per nm²"], "method": "Plane-wave PAW DFT, on periodic slabs. Learned potentials quenched any glass and proposed the poses and paths, and r²SCAN+rVV10 refined the lowest, so it gives the structures, bond lengths and charges. The other functionals' energies are single points on those structures, with hybrids only where the slab has a gap. A lower pose or path may exist, and only a few sorts of first reaction were searched. On a layer those were up to three sorts at what is left of the surface, and one attack on the inhibitor.", "known_errors": "Such calculations failed our test of whether they predict a measured selectivity. A kinetic rule, which we fixed beforehand, turned their energies into a call of growth on one surface, on the other, or with no selectivity. It was right for 22 of 50 published cases (44%), where always saying “no selectivity” is right for 25. Of the 25 selective cases it got 6 and had 3 backwards, and it called 9 of the other 25 selective. Where all the functionals agreed it was right for 19 of 38. On 24 further cases it got 11, as does that same guess. This tests the slabs, the energies and that rule together, and says nothing of any one energy's accuracy. The simpler comparisons of rates that are given here weren't tested themselves, and neither they nor the methods' agreement should be read as a forecast of whether or where a film grows. Each surface is one small, ideal patch, which is taken to stay as it is. A rate is that of the most reactive site that was found, however scarce, so a face with few such sites can seem as reactive as one with many. Steps, grain boundaries, dirt, later reactions, the precursor's decomposition in the gas and the growth of nuclei are left out, so a ratio of first steps' rates isn't a film's selectivity. This method's transition states missed our check against measurements: r²SCAN+rVV10 put 18 of 19, mostly of small molecules on silicon and metals, lower against the gas than experiments do, and was off by 0.38 eV on average (76% of their mean size, or 3.7 decades in a rate at 250 °C), and rev-vdW-DF2 by 0.30 eV (59%). A second check judged r²SCAN+rVV10's mean errors by pass marks that we fixed beforehand. Its measurements are mostly of small molecules, and its desorptions mostly of weakly bound ones, near 200 K. The 55 free-energy barriers to desorption from metals were 22% off, mostly too high, which passes, but is no better than guessing one value for all (rev-vdW-DF2 was 30% off, mostly too low, and misses). Without Au and Ag r²SCAN+rVV10's error is 32%, which would miss. The 31 on bare oxides and graphite were 18% off, which passes (rev-vdW-DF2 was 29% off, and misses). The 20 prefactors of desorption were 1.5 decades off, mostly too high, which only just passes, but is no better than guessing one value for all. The 16 free-energy barriers to a first reaction on metals were 26% off, mostly too low, which misses (rev-vdW-DF2 was 26% off, mostly too low, and misses). The 14 free-energy barriers to a layer's decomposition on metals were 51% off, mostly too high, which misses, and is no better than guessing one value for all (rev-vdW-DF2 was 50% off, and misses). The worst was four times too high, in a perfect layer that left its fragments no free site, and 3 more layers gave no value. The 10 chances that a precursor reacts at a collision were 4.2 decades off, too high in 8, which misses, and is no better than guessing one value for all (rev-vdW-DF2 was 4.0 decades off, too high in 8, and misses). About half of those references are our estimates from the dose that saturates a face, whereas the calculation is for its best site. The 12 chances that H₂ or CH₄ reacts at a collision with a metal were 1.6 decades off, too high in 12, which passes (rev-vdW-DF2 was 1.0 decades off, too high in 10, and passes). The 43 full layers' densities were 27% off, which misses. On metals the outcome was right for 42 of 43 molecules that react on heating, and 18 of 27 that leave whole, which misses. Another 5 of its slowest cases hadn't ended. No rate was checked for a precursor of Mo, Ru or Hf, on a native oxide, or for any precursor on a layer.", "definitions": "Energies are electronic ones, in eV, with no zero-point term. A binding energy, a top and a reaction energy count from the surface and the molecule apart, and are negative where they lie lower. A reaction's top is its highest saddle, or what stands in for one, and its products may lie higher still. Its barrier is that top above the whole molecule's bound state, as it's given. No barrier was searched between that state and the gas or a path's start, so the desorption barrier is taken as the binding's size. A reaction's values are those of the site where its path was followed, and its product may lie lower at another. A table of the fastest reaction's rates takes each method's own fastest at each temperature. But on a layer each reaction's way in from the gas was followed too, and gives the top where it's the harder step. A layer's loss counts from the intact layer, with any co-reactant apart. It's that of one of the better-held molecules, so a weaker one may go sooner, and the last ones later. A method that has no value for it is given r²SCAN+rVV10's in the fates. Those and the uptakes are a freshly dosed layer's, before any co-reactant. A star marks what is bound to the surface, and ·H a molecule or ligand that has taken up a hydrogen.", "rates": {"about": "Rates are by transition-state theory, from each named method's energies on r²SCAN+rVV10's structures, with a value for each temperature. The spread is the range of the methods' logarithms. rev-vdW-DF2 and optB88-vdW are close kin, so their agreement shows little. Gases are ideal, with their translation, rigid rotation, symmetry number and spin. Calculated vibrations are r²SCAN+rVV10's harmonic ones, of the whole molecule and of the surface's light atoms that it engages. A small imaginary one counts as real, and any under 50 cm⁻¹ is raised to that. Vibrations from the clean face are r²SCAN+rVV10's harmonic ones for the same sort of state without the inhibitor, so they leave out any entropy that crowding takes. Estimated vibrations come from a rule of ours, which turns a gas's rigid motions into soft vibrations and is fitted to calculated ones, so their prefactors are only typical ones. On 919 calculated states, most of them outside that fit, it misses the free energy's thermal part by 12% on average (about 13-fold in a rate at 280 °C), and by far more with bulky ligands, so it's shifted to match a like calculated state where there is one. Every site is taken to cover 0.2 nm², to match the calculated one, to ignore its neighbours and to trap each molecule that strikes it while it's empty. Desorption follows from that by detailed balance. “At once” marks a constant over kT/h, about 10¹³ s⁻¹, where this theory fails and no spread is given. A reaction's rate is how fast an unreacted site is converted for good, if that were its only reaction. A product can fall back until its by-product leaves, or until a further step uses it up, which is assumed to take a second. Only the time that a site spends unreacted is counted, unless a reaction's note says otherwise, so a rate can exceed that step's. A reaction with no barrier, whose product lies below the bound molecule, is taken straight from the gas, with no wait as that molecule, so its rate is an upper limit. A layer's group that leaves as a molecule counts as lost only once it's in the gas. An H atom that splits off an arriving molecule on a metal is assumed not to return. The rate includes the wait for a molecule, so it can't exceed the collisions, and methods that all reach that limit may still differ on the barrier. Tunnelling, other conformers and a weakly bound molecule's free gliding are left out, so the spread isn't the whole error. These are single steps on an ideal face, and not rates of growth.", "celsius": [250, 400, 550], "pressures_Pa": {"precursor": 10, "inhibitor": 100, "co-reactant": 100}}, "surfaces": {"Ru(0001)": {"is": "bare Ru(0001)", "work_function_eV": {"r²SCAN+rVV10": 5.15}}, "HfO₂": {"is": "amorphous HfO₂ with 6.7 OH per nm²", "note": "This is one patch of 1.2 nm² of one glass, whose sites differ from each other and from other patches'.", "slab's_band_edges_from_the_vacuum_eV": {"r²SCAN+rVV10": {"highest_filled": -5.69, "lowest_empty": -1.4}, "HSE06-D3(BJ)": {"highest_filled": -6.39, "lowest_empty": -1.07}}}}, "precursor_on_the_clean_surfaces": {"Ru(0001)": {"cell": "1.01 nm², 64 atoms before the gas, 3×3 k-points and 540 eV", "doubts": ["Some of these results are doubtful; see the notes after them."], "whole_molecule": {"held_by": "3 bonds between its Mo and the face's Ru, 2 bonds between its O and the face's Ru and 4 bonds between its Cl and the face's Ru", "shortest_distances_Å": {"its Mo to the face's Ru": 2.47, "its O to the face's Ru": 2.05, "its Cl to the face's Ru": 2.52}, "its_most_stretched_bond": "Mo–Cl, by 22%", "bader_charge_of_the_bound_molecule_e": -1.21, "binding_energy_eV": {"r²SCAN+rVV10": -3.66, "rev-vdW-DF2": -3.06, "optB88-vdW": -2.98, "spread": "0.68 eV (19%)"}, "vibrations": "calculated", "desorption": {"log10_prefactor_per_second_at_400_C": 17.5, "log10_rate_constant_per_second": {"r²SCAN+rVV10": [-16.5, -8.9, -4.1], "rev-vdW-DF2": [-10.8, -4.5, -0.5], "optB88-vdW": [-10.0, -3.8, 0.0], "spread": [6.5, 5.1, 4.1]}}}, "fastest_reaction_by_r²SCAN+rVV10_at_400_C": {"equation": "MoO₂Cl₂ → MoO₂Cl* + Cl*", "doubts": ["Some of these results are doubtful; see the notes after them."], "sort": "scission of its Mo–Cl bond", "bader_charge_of_the_gas's_atoms_at_its_end_e": -0.96, "reaction_energy_eV": {"r²SCAN+rVV10": -4.22, "rev-vdW-DF2": -3.64, "optB88-vdW": -3.57, "spread": "0.65 eV (15%)"}, "vibrations": "calculated", "notes_on_the_results": {"doubts": ["No barrier was found on the path to its product, so its rate is an upper limit.", "Its reaction energy is that of a lower form of the product, to which no way was calculated."]}}, "other_reactions": [{"equation": "MoO₂Cl₂ → MoOCl* + O* + Cl*, in which further bonds part too", "doubts": ["Some of these results are doubtful; see the notes after them."], "r²SCAN+rVV10": {"reaction_energy_eV": -3.7}, "notes_on_the_results": {"doubts": ["At 400 °C its product mostly falls back.", "One of its bonds parts where no saddle was located, so its saddle is that of another stage.", "Its saddle is very loose, or another motion's.", "Bonds other than its own changed too, and the energies include that."]}}], "notes_on_the_results": {"doubts": ["The bound molecule has a bond far longer than in the gas (Mo–Cl, by 22%), so it's only loosely called whole."]}}, "HfO₂": {"cell": "1.19 nm², 105 atoms before the gas, 1×1 k-points and 540 eV", "doubts": ["Some of these results are doubtful; see the notes after them."], "whole_molecule": {"held_by": "2 bonds between its Mo and the face's O, 1 bond between its O and the face's Hf, 1 hydrogen bond between its Cl and the face's H and 1 hydrogen bond between its O and the face's H", "shortest_distances_Å": {"its Mo to the face's O": 2.07, "its O to the face's Hf": 2.21, "its Cl to the face's H": 2.14}, "its_most_stretched_bond": "Mo–Cl, by 9%", "bader_charge_of_the_bound_molecule_e": -0.22, "binding_energy_eV": {"r²SCAN+rVV10": -1.92, "rev-vdW-DF2": -1.5, "optB88-vdW": -1.7, "HSE06-D3(BJ)": -1.88, "ωB97M-V": -1.86, "spread": "0.42 eV (22%)"}, "vibrations": "calculated", "desorption": {"log10_prefactor_per_second_at_400_C": 18.1, "log10_rate_constant_per_second": {"r²SCAN+rVV10": [0.8, 4.7, 7.1], "rev-vdW-DF2": [4.8, 7.8, 9.7], "optB88-vdW": [3.0, 6.4, 8.5], "HSE06-D3(BJ)": [1.3, 5.0, 7.4], "ωB97M-V": [1.4, 5.1, 7.5], "spread": [4.0, 3.1, 2.6]}}}, "fastest_reaction_by_r²SCAN+rVV10_at_400_C": {"equation": "O–H* + MoO₂Cl₂ → O–MoO₂Cl* + HCl", "doubts": ["Some of these results are doubtful; see the notes after them."], "sort": "exchange of its Cl with the face's O–H", "lengths_at_its_top_Å": {"O–H, parting": 1.37, "H–Cl, forming": 1.44, "Mo–O, forming": 1.89}, "reaction_energy_with_the_by_product_in_the_gas_eV": {"r²SCAN+rVV10": -1.02, "rev-vdW-DF2": -0.77, "optB88-vdW": -0.89, "HSE06-D3(BJ)": -1.1, "ωB97M-V": -1.01, "spread": "0.33 eV (32%)"}, "the_same_with_the_product_settled_to_a_lower_form_which_the_rates_do_not_use_eV": {"r²SCAN+rVV10": -1.22, "rev-vdW-DF2": -0.93, "optB88-vdW": -1.05, "HSE06-D3(BJ)": -1.31, "ωB97M-V": -1.21, "spread": "0.38 eV (31%)"}, "desorption_barrier_of_the_by_product_eV": {"r²SCAN+rVV10": 0.36, "rev-vdW-DF2": 0.33, "optB88-vdW": 0.36, "HSE06-D3(BJ)": 0.38, "ωB97M-V": 0.28, "spread": "0.10 eV (28%)"}, "vibrations": "calculated", "log10_prefactor_per_second_at_400_C": 12.4, "notes_on_the_results": {"doubts": ["An approximate top stands in for its transition state, so its rate is rough.", "Its top is a saddle that a separate search of ours found, and wasn't converged again here."]}}, "other_reactions": [{"equation": "MoO₂Cl₂ → MoO₂Cl* + Cl*", "doubts": ["Some of these results are doubtful; see the notes after them."], "r²SCAN+rVV10": {"reaction_energy_eV": -1.87}, "notes_on_the_results": {"doubts": ["At 400 °C its product mostly falls back.", "One of its bonds parts where no saddle was located, so its saddle is that of another stage.", "Its saddle is very loose, or another motion's."]}}, {"equation": "O–H* + MoO₂Cl₂ → O–MoOCl₂(OH)*", "doubts": ["Some of these results are doubtful; see the notes after them."], "r²SCAN+rVV10": {"reaction_energy_eV": -1.96}, "notes_on_the_results": {"doubts": ["At 400 °C its product mostly falls back.", "Its reaction energy is that of a lower form of the product, to which no way was calculated."]}}], "notes_on_the_results": {"doubts": ["D3's coefficients for Mo switch near these structures, by a step of about 0.09 eV for each such atom, so HSE06-D3(BJ)'s values are less sure."]}}}, "inhibitor_on_the_clean_surfaces": {"Ru(0001)": {"cell": "1.01 nm², 64 atoms before the gas, 3×3 k-points and 510 eV", "whole_molecule": {"held_by": "2 bonds between its N and the face's Ru", "shortest_distances_Å": {"its N to the face's Ru": 2.3}, "its_most_stretched_bond": "Si–N, by 4%", "bader_charge_of_the_bound_molecule_e": 0.05, "binding_energy_eV": {"r²SCAN+rVV10": -2.08, "rev-vdW-DF2": -1.63, "optB88-vdW": -1.66, "spread": "0.45 eV (22%)"}, "vibrations": "calculated", "desorption": {"log10_prefactor_per_second_at_400_C": 20.2, "log10_rate_constant_per_second": {"r²SCAN+rVV10": [1.0, 5.3, 8.0], "rev-vdW-DF2": [5.3, 8.7, 10.8], "optB88-vdW": [5.0, 8.5, 10.6], "spread": [4.3, 3.4, 2.8]}}}, "fastest_reaction_by_r²SCAN+rVV10_at_400_C": {"equation": "SiMe₂(NMe₂)₂ → C₆H₁₇N₂Si* + H*, by C–H scission", "doubts": ["Some of these results are doubtful; see the notes after them."], "sort": "scission of one of its C–H bonds", "lengths_at_its_top_Å": {"C–H, parting": 1.42}, "bader_charge_of_the_gas's_atoms_at_its_end_e": -0.55, "reaction_energy_eV": {"r²SCAN+rVV10": -2.75, "rev-vdW-DF2": -2.23, "optB88-vdW": -2.15, "spread": "0.60 eV (22%)"}, "vibrations": "calculated", "log10_prefactor_per_second_at_400_C": 12.3, "notes_on_the_results": {"doubts": ["By r²SCAN+rVV10 at 400 °C its H could return within a second, so its rate holds only if that H is carried off.", "Its reaction energy is that of a lower form of the product, to which no way was calculated."]}}, "other_reactions": [{"equation": "SiMe₂(NMe₂)₂ → SiMe₂(NMe₂)* + NMe₂*", "r²SCAN+rVV10": {"reaction_energy_eV": -2.41}, "notes_on_the_results": {"doubts": ["At 400 °C its product mostly falls back."]}}]}, "HfO₂": {"cell": "1.19 nm², 105 atoms before the gas, 1×1 k-points and 540 eV", "whole_molecule": {"held_by": "1 bond between its N and the face's Hf", "shortest_distances_Å": {"its N to the face's Hf": 2.64}, "its_most_stretched_bond": "Si–N, by 5%", "bader_charge_of_the_bound_molecule_e": 0.03, "binding_energy_eV": {"r²SCAN+rVV10": -1.23, "rev-vdW-DF2": -0.95, "optB88-vdW": -1.27, "HSE06-D3(BJ)": -1.35, "ωB97M-V": -1.39, "spread": "0.44 eV (36%)"}, "vibrations": "calculated", "desorption": {"log10_prefactor_per_second_at_400_C": 19.6, "log10_rate_constant_per_second": {"r²SCAN+rVV10": [9.3, 11.6, 13.1], "rev-vdW-DF2": [12.0, "at once", "at once"], "optB88-vdW": [9.0, 11.4, 12.9], "HSE06-D3(BJ)": [8.1, 10.7, 12.3], "ωB97M-V": [7.8, 10.5, 12.1], "spread": [4.2, null, null]}}}, "fastest_reaction_by_r²SCAN+rVV10_at_400_C": {"equation": "O–H* + SiMe₂(NMe₂)₂ → O–SiMe₂(NMe₂)* + HNMe₂", "sort": "exchange of its NMe₂ with the face's O–H", "lengths_at_its_top_Å": {"O–H, parting": 1.02, "H–N, forming": 1.61, "Si–O, forming": 2.42}, "reaction_energy_with_the_by_product_in_the_gas_eV": {"r²SCAN+rVV10": -1.39, "rev-vdW-DF2": -1.27, "optB88-vdW": -1.4, "HSE06-D3(BJ)": -1.47, "ωB97M-V": -1.35, "spread": "0.20 eV (14%)"}, "desorption_barrier_of_the_by_product_eV": {"r²SCAN+rVV10": 0.76, "rev-vdW-DF2": 0.74, "optB88-vdW": 0.87, "HSE06-D3(BJ)": 0.85, "ωB97M-V": 0.75, "spread": "0.13 eV (17%)"}, "vibrations": "calculated", "log10_prefactor_per_second_at_400_C": 10.9}, "other_reactions": [{"equation": "SiMe₂(NMe₂)₂ → SiMe₂(NMe₂)* + NMe₂*", "doubts": ["Some of these results are doubtful; see the notes after them."], "r²SCAN+rVV10": {"reaction_energy_eV": -0.83}, "notes_on_the_results": {"doubts": ["At 400 °C its product mostly falls back.", "Its reaction energy is that of a lower form of the product, to which no way was calculated."]}}]}}, "inhibitor_layers": {"Ru(0001)": {"form": "a layer of SiC₆H₁₇N₂ from SiMe₂(NMe₂)₂, held by C–Ru and N–Ru bonds (SiMe₂(NMe₂)₂ → SiC₆H₁₇N₂* + ½ H₂)", "molecules_in_the_cell": 3, "molecules_per_nm2": 1.9, "height_Å": 5.5, "bonds_to_the_face": {"C–Ru": {"for_each_molecule": 1.7, "mean_Å": 2.22}, "N–Ru": {"for_each_molecule": 1.3, "mean_Å": 2.29}}, "share_of_the_face_hidden_from_above": 0.93, "widest_opening_from_above_Å": 1.3, "widest_opening_with_one_missing_Å": 5.4, "energy_of_adding_the_first_eV": {"r²SCAN+rVV10": -2.2, "rev-vdW-DF2": -1.79, "optB88-vdW": -1.77, "spread": "0.43 eV (20%)"}, "loss_by_heat": {"equation": "C₆H₁₇N₂Si* → CH₂* + C₅H₁₅N₂Si*", "doubts": ["Only the scission of one of each molecule's Si–C bonds was searched. Its other bonds may part far sooner.", "Some of these results are doubtful; see the notes after them."], "reaction_energy_eV": {"r²SCAN+rVV10": -0.59, "rev-vdW-DF2": -0.53, "optB88-vdW": -0.32, "spread": "0.27 eV (46%)"}, "vibrations": "calculated and estimated", "log10_rate_of_crossing_its_top_per_molecule_per_second": {"r²SCAN+rVV10": [11.1, 11.5, 11.8], "rev-vdW-DF2": [11.2, 11.5, 11.8], "optB88-vdW": [9.6, 10.3, 10.8], "spread": [1.6, 1.2, 1.0]}, "notes_on_the_results": {"doubts": ["By r²SCAN+rVV10 at 400 °C its product mostly falls back, so its rate of crossing is an upper limit on its decomposing by this path.", "In C₆H₁₇N₂Si* → CH₂* + C₅H₁₅N₂Si* nothing was followed to the gas. Its products were reached by no joined path, and may still lie far above their lowest places. So the molecule may decompose nearly as fast as it crosses that top.", "Its reaction energy is that of a lower form of the product, to which no way was calculated."]}}, "loss_by_H₂": {"equation": "C₆H₁₇N₂Si* + H₂ → SiMe₂(NMe₂)₂ + H*", "doubts": ["Some of these results are doubtful; see the notes after them."], "reaction_energy_with_the_by_product_in_the_gas_eV": {"r²SCAN+rVV10": 0.63, "rev-vdW-DF2": 0.38, "optB88-vdW": 0.56, "spread": "0.25 eV (40%)"}, "vibrations": "calculated", "log10_rate_per_molecule_per_second": {"r²SCAN+rVV10": [1.6, 2.2, 2.7], "rev-vdW-DF2": [0.9, 1.7, 2.2], "optB88-vdW": [0.5, 1.3, 1.9], "spread": [1.1, 0.9, 0.8]}, "notes_on_the_results": {"doubts": ["The layer is crowded, in that its weakest molecule gains 1.4 eV less than a lone one in r²SCAN+rVV10. Any one molecule's loss can relieve that, so a fast loss may only thin the layer."]}}}, "HfO₂": {"form": "a layer of SiC₄H₁₂N from SiMe₂(NMe₂)₂, held by Si–O bonds, in place of some of the face's H (SiMe₂(NMe₂)₂ + H* → SiC₄H₁₂N* + C₂H₇N)", "molecules_in_the_cell": 2, "molecules_per_nm2": 1.7, "height_Å": 3.8, "bonds_to_the_face": {"Si–O": {"for_each_molecule": 1.0, "mean_Å": 1.63}}, "hydrogen_bonds": {"the face's O–H to its N": {"for_each_molecule": 1.0, "mean_Å": 1.73}}, "share_of_the_face_hidden_from_above": 0.65, "widest_opening_from_above_Å": 3.9, "widest_opening_with_one_missing_Å": 8.4, "face's_protons_left_in_the_cell": {"O–H": 6}, "energy_of_adding_the_first_eV": {"r²SCAN+rVV10": -1.39, "rev-vdW-DF2": -1.26, "optB88-vdW": -1.4, "HSE06-D3(BJ)": -1.47, "ωB97M-V": -1.35, "spread": "0.21 eV (15%)"}, "loss_by_heat": {"equation": "C₄H₁₂NOSi* + H* → C₄H₁₃NOSi", "note": "In r²SCAN+rVV10 its top is crossed far faster than this, and the rate is set by the escape of what leaves.", "reaction_energy_with_the_by_product_adsorbed_eV": {"r²SCAN+rVV10": 0.96, "rev-vdW-DF2": 1.02, "optB88-vdW": 0.99, "HSE06-D3(BJ)": 0.99, "ωB97M-V": 0.86, "spread": "0.16 eV (17%)"}, "reaction_energy_with_the_by_product_in_the_gas_eV": {"r²SCAN+rVV10": 2.64, "rev-vdW-DF2": 2.44, "optB88-vdW": 2.71, "HSE06-D3(BJ)": 2.67, "ωB97M-V": 2.68, "spread": "0.27 eV (10%)"}, "vibrations": "calculated", "log10_rate_per_molecule_per_second": {"r²SCAN+rVV10": [-5.6, -0.2, 3.3], "rev-vdW-DF2": [-3.6, 1.4, 4.4], "optB88-vdW": [-6.2, -0.6, 2.9], "HSE06-D3(BJ)": [-5.9, -0.3, 3.1], "ωB97M-V": [-6.0, -0.4, 3.1], "spread": [2.6, 2.0, 1.5]}}, "loss_by_H₂": {"equation": "C₄H₁₂NOSi* + H₂ → C₄H₁₃NOSi + H*", "reaction_energy_with_the_by_product_in_the_gas_eV": {"r²SCAN+rVV10": 2.49, "rev-vdW-DF2": 2.38, "optB88-vdW": 2.64, "HSE06-D3(BJ)": 2.46, "ωB97M-V": 2.4, "spread": "0.26 eV (10%)"}, "vibrations": "calculated", "log10_rate_per_molecule_per_second": {"r²SCAN+rVV10": [-14.7, -9.4, -6.4], "rev-vdW-DF2": [-13.7, -8.7, -6.2], "optB88-vdW": [-16.2, -10.5, -7.0], "HSE06-D3(BJ)": [-14.4, -9.1, -6.0], "ωB97M-V": [-13.8, -8.9, -6.4], "spread": [2.5, 1.8, 1.0]}}}}, "precursor_on_a_full_layer": {"Ru(0001)": {"note": "These take the layer as given, though r²SCAN+rVV10 doesn't show it to stay at 250 or 400 or 550 °C.", "doubts": ["Some of these results are doubtful; see the notes after them."], "whole_molecule": {"held_by": "the charge that it has traded with the surface, with no bond or hydrogen bond, going by distances", "shortest_distances_Å": {"its Mo to an inhibitor's H": 2.98}, "height_of_its_Mo_above_the_undisturbed_layer's_highest_heavy_atom_Å": -0.1, "bader_charge_of_the_bound_molecule_e": -0.75, "binding_energy_eV": {"r²SCAN+rVV10": -1.11, "rev-vdW-DF2": -0.83, "optB88-vdW": -1.05, "spread": "0.28 eV (25%)"}, "vibrations": "estimated", "desorption": {"log10_prefactor_per_second_at_400_C": 16.4, "log10_rate_constant_per_second": {"r²SCAN+rVV10": [7.1, 9.2, 10.5], "rev-vdW-DF2": [9.8, 11.3, 12.2], "optB88-vdW": [7.7, 9.6, 10.9], "spread": [2.7, 2.1, 1.7]}}}, "notes_on_the_results": {"doubts": ["The whole precursor binds more strongly once it has entered between the inhibitors, which is listed as a reaction.", "The bound precursor is partly or wholly an ion, with no bond to the face or the layer. Such ions repel, so this binding holds only for about one to a cell, and doesn't show that they would fill the sites. No hybrid checked that transfer of charge, which semilocal functionals tend to overstate."]}}, "HfO₂": {"note": "These take the layer as given, though r²SCAN+rVV10 doesn't show it to stay at 550 °C.", "cell": "1.19 nm², with 139 atoms in the slab and its layer, 1×1 k-points and a cutoff of 540 eV", "doubts": ["Some of these results are doubtful; see the notes after them."], "not_searched": ["The clean face's reaction O–H* + MoO₂Cl₂ → O–MoOCl₂(OH)* wasn't searched here."], "whole_molecule": {"held_by": "bonding of its Mo to the face's O, bonding of its O to the face's Hf and bonding of its Cl to the face's Hf", "shortest_distances_Å": {"its Mo to the face's O": 2.05, "its O to the face's Hf": 2.22}, "height_of_its_Mo_above_the_undisturbed_layer's_highest_heavy_atom_Å": -3.1, "bader_charge_of_the_bound_molecule_e": -0.25, "binding_energy_eV": {"r²SCAN+rVV10": -1.68, "rev-vdW-DF2": -1.36, "optB88-vdW": -1.65, "HSE06-D3(BJ)": -1.73, "spread": "0.37 eV (22%)"}, "vibrations": "estimated", "desorption": {"log10_prefactor_per_second_at_400_C": 18.8, "log10_rate_constant_per_second": {"r²SCAN+rVV10": [2.7, 6.3, 8.6], "rev-vdW-DF2": [5.8, 8.7, 10.6], "optB88-vdW": [3.0, 6.6, 8.8], "HSE06-D3(BJ)": [2.2, 6.0, 8.3], "spread": [3.6, 2.7, 2.3]}}}, "other_reactions": [{"equation": "MoO₂Cl₂ → MoO₂Cl* + Cl*", "doubts": ["Some of these results are doubtful; see the notes after them."], "notes_on_the_results": {"doubts": ["Its top is a constrained structure, and no saddle.", "At 400 °C its product mostly falls back.", "No top was located before its product, and none is given. A constrained structure beyond that product stands in for one in its rates, which would be about the same without it.", "Other bonds changed too, or an inhibitor was pushed up, and the energies include that."]}}, {"equation": "O–[C₄H₁₂NSi]* + MoO₂Cl₂ → O–MoOCl₂(O[C₄H₁₂NSi])*, where the inhibitor's group is in square brackets", "doubts": ["Some of these results are doubtful; see the notes after them."], "notes_on_the_results": {"doubts": ["Its saddle wasn't followed down to the reactants and the products."]}}], "notes_on_the_results": {"doubts": ["Other bonds changed too, or an inhibitor was pushed up, and the energies include that.", "D3's coefficients for Mo switch near these structures, by a step of about 0.13 eV for each such atom, so HSE06-D3(BJ)'s values are less sure."]}}}, "precursor_on_a_layer_with_one_molecule_missing": {"Ru(0001)": {"note": "These take the layer as given, though r²SCAN+rVV10 doesn't show it to stay at 250 or 400 or 550 °C.", "not_searched": ["No further reaction was searched, since in the learned potential the precursor reacts freely with the face itself."], "whole_molecule": {"held_by": "bonding of its Mo to the face's Ru, bonding of its O to the face's Ru and bonding of its Cl to the face's Ru", "shortest_distances_Å": {"its Mo to the face's Ru": 2.62}, "height_of_its_Mo_above_the_undisturbed_layer's_highest_heavy_atom_Å": -2.6, "bader_charge_of_the_bound_molecule_e": -1.18, "binding_energy_eV": {"r²SCAN+rVV10": -3.65, "rev-vdW-DF2": -3.08, "optB88-vdW": -3.11, "spread": "0.57 eV (16%)"}, "vibrations": "estimated", "desorption": {"log10_prefactor_per_second_at_400_C": 17.4, "log10_rate_constant_per_second": {"r²SCAN+rVV10": [-16.6, -9.0, -4.2], "rev-vdW-DF2": [-11.0, -4.7, -0.7], "optB88-vdW": [-11.3, -4.9, -0.9], "spread": [5.6, 4.3, 3.5]}}}, "fastest_reaction_by_r²SCAN+rVV10_at_400_C": {"equation": "MoO₂Cl₂ → MoO₂Cl* + Cl*", "doubts": ["Some of these results are doubtful; see the notes after them."], "sort": "scission of its Mo–Cl bond", "vibrations": "from the clean face and estimated", "notes_on_the_results": {"doubts": ["No barrier was found on the path to its product, so its rate is an upper limit.", "That nothing hinders its way from the gas is the learned potential's finding alone."]}}, "other_reactions": [{"equation": "MoO₂Cl₂ → its products* (Mo–Cl parted)", "doubts": ["Some of these results are doubtful; see the notes after them."], "notes_on_the_results": {"doubts": ["No barrier was found.", "That nothing hinders its way from the gas is the learned potential's finding alone."]}}]}, "HfO₂": {"note": "These take the layer as given, though r²SCAN+rVV10 doesn't show it to stay at 550 °C.", "cell": "1.19 nm², with 122 atoms in the slab and its layer, 1×1 k-points and a cutoff of 540 eV", "doubts": ["Some of these results are doubtful; see the notes after them."], "not_searched": ["The clean face's reaction O–H* + MoO₂Cl₂ → O–MoOCl₂(OH)* wasn't searched here."], "whole_molecule": {"held_by": "bonding of its Mo to the face's O, bonding of its O to the face's Hf and bonding of its Cl to the face's Hf", "shortest_distances_Å": {"its Mo to the face's O": 2.06, "its O to the face's Hf": 2.21}, "height_of_its_Mo_above_the_undisturbed_layer's_highest_heavy_atom_Å": -3.0, "bader_charge_of_the_bound_molecule_e": -0.25, "binding_energy_eV": {"r²SCAN+rVV10": -1.54, "rev-vdW-DF2": -1.25, "optB88-vdW": -1.5, "HSE06-D3(BJ)": -1.58, "spread": "0.33 eV (21%)"}, "vibrations": "estimated", "desorption": {"log10_prefactor_per_second_at_400_C": 18.8, "log10_rate_constant_per_second": {"r²SCAN+rVV10": [4.1, 7.4, 9.5], "rev-vdW-DF2": [6.8, 9.5, 11.2], "optB88-vdW": [4.4, 7.7, 9.7], "HSE06-D3(BJ)": [3.7, 7.1, 9.2], "spread": [3.1, 2.4, 2.0]}}}, "other_reactions": [{"equation": "MoO₂Cl₂ → MoO₂Cl* + Cl*", "doubts": ["Some of these results are doubtful; see the notes after them."], "notes_on_the_results": {"doubts": ["Its top is a constrained structure, and no saddle.", "At 400 °C its product mostly falls back.", "No top was located before its product, and none is given. A constrained structure beyond that product stands in for one in its rates, which would be about the same without it."]}}, {"equation": "O–[C₄H₁₂NSi]* + MoO₂Cl₂ → O–MoO₂Cl* + [C₄H₁₂NSi]Cl, where the inhibitor's group is in square brackets", "r²SCAN+rVV10": {"reaction_energy_with_the_by_product_in_the_gas_eV": 0.17}}], "notes_on_the_results": {"doubts": ["Other bonds changed too, or an inhibitor was pushed up, and the energies include that.", "D3's coefficients for Mo switch near these structures, by a step of about 0.12 eV for each such atom, so HSE06-D3(BJ)'s values are less sure."]}}}, "comparison": {"about": "These are calculated steps on ideal slabs, and no forecast of whether or where a film grows, even where the methods agree. A rule that we built on such steps called 22 of 50 published cases of selective deposition rightly (44%), where always saying “no selectivity” gets 25. What follows comes from the same states as the rates above. The precursor's uptake is how often an empty site gains it for at least a second. Where the bound molecule stays that long, every collision is assumed to count, less any that a calculated saddle before that state turns back. Otherwise it's the collisions times the chance of its likeliest reaction that leaves its central atom there. It has a range where a product can fall back or carry that atom off, or where the whole molecule, if it ignored its neighbours, would fill most sites but leaves within a second, as the further step that uses that state up takes a second or no time. Where r²SCAN+rVV10 has a by-product leave within that second, its calculated exit is the further step, and gives no range. By our own criterion the inhibitor stays where a lone molecule takes the layer's form within 100 s at 100 Pa, and then can't return to the gas within a second. A form that loses an H to a metal, or an acidic one to a bare metallic nitride's N or a metal's adsorbed O (whose hop to the metal is assumed), stays instead unless it's over 0.2 eV uphill in free energy, with that H adsorbed or gone as H₂ at 0.1 Pa, and always where we lack the H's energy. The layer is then taken to be complete, unless heat removes one of its molecules, or takes one over the top of a scission on a metal (other than a β hydrogen's), within a second, which may only thin it, and the precursor then has no rate. Nor has it where a form that wouldn't last crosses such a top, or loses one of two fragments other than H, sooner than it returns to the gas. Otherwise, where no form stays the surface is taken to be clean, though a few molecules may still break there, and where only another form does, whose layer wasn't calculated, the precursor has no rate. A layer is full by our own cut-off on what a further molecule gains, and a missing molecule's site is as it was before the inhibitor came. Further bonds, cross-links and reactions of a molecule's leftover ligands are left out, and only a few sorts of loss were searched. A form that has given off a by-product is assumed not to return, though on a hydroxylated oxide it might, by taking a neighbouring OH's proton.", "the_inhibitor's_fate": {"Ru(0001)": {"note": "These leave out a possible way of decomposing, which wasn't searched.", "r²SCAN+rVV10": ["thins or decomposes", "thins or decomposes", "thins or decomposes"], "rev-vdW-DF2": ["thins or decomposes", "thins or decomposes", "thins or decomposes"], "optB88-vdW": ["thins or decomposes", "thins or decomposes", "thins or decomposes"]}, "HfO₂": {"r²SCAN+rVV10": ["stays", "stays", "thins or decomposes"], "rev-vdW-DF2": ["stays", "thins or decomposes", "thins or decomposes"], "optB88-vdW": ["stays", "stays", "thins or decomposes"], "HSE06-D3(BJ)": ["stays", "stays", "thins or decomposes"], "ωB97M-V": ["stays", "stays", "thins or decomposes"]}}, "log10_of_the_precursor's_uptake_on_Ru(0001)_over_that_on_HfO₂": {"without the inhibitor": {"r²SCAN+rVV10": [0.0, 0.0, 0.0], "rev-vdW-DF2": [0.0, 0.0, 0.1], "optB88-vdW": [0.0, 0.0, 0.0], "spread": [0.0, 0.0, 0.1]}}, "at_400_C": {"the inhibitor": "By r²SCAN+rVV10, on Ru(0001) the inhibitor thins or decomposes, and on HfO₂ it stays. On Ru(0001) the layer's form lasts only if the H that it loses is carried off. On Ru(0001) heat breaks up a better-held molecule of the layer in very roughly 10^-12 s (C₆H₁₇N₂Si* → CH₂* + C₅H₁₅N₂Si*, -0.6 eV), though its fragments may rejoin. What that leaves can differ from the calculated gap. On Ru(0001) H₂ removes a better-held molecule of the layer in about 10^-2 s (C₆H₁₇N₂Si* + H₂ → SiMe₂(NMe₂)₂ + H*, +0.6 eV), which may only thin it, as it's crowded. What that leaves can differ from the calculated gap. On HfO₂ heat removes a better-held molecule of the layer in about 10^0 s (C₄H₁₂NOSi* + H* → C₄H₁₃NOSi, +2.6 eV). What that leaves can differ from the calculated gap. On HfO₂ one more molecule would still lower the free energy, by about 0.7 eV, so a real layer may be denser, and may block better. On HfO₂ each of its molecules keeps a reactive group on its Si, whose further reactions are left out. By rev-vdW-DF2, on HfO₂ it thins or decomposes.", "without the inhibitor": "By r²SCAN+rVV10, on Ru(0001) the precursor binds by 3.7 eV and stays, and is assumed to be taken up at every collision, which is an upper limit, as any barrier on its way in is left out. On Ru(0001) its bound state already has a bond far longer than in the gas, and so is partly reacted. On HfO₂ the precursor is taken up by reacting (O–H* + MoO₂Cl₂ → O–MoO₂Cl* + HCl), at very roughly 10^4 s⁻¹. On HfO₂ the top is approximate, so the rate is rough. Its calculated uptake is within tenfold on the two by all 3 methods. It's over 1 s⁻¹ on both by all 3 methods."}}}